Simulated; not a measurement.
{"formula": "C10H10N2O8", "space_group": "P-1", "property": "spin–orbit splittings at the band edges", "method": {"name": "r²SCAN with spin–orbit coupling", "program": "dft", "known_error": "In our tests on 11 semiconductors with no atom heavier than tellurium, r²SCAN's split-off energies were typically 5% under the measured ones (in Carrier and Wei, arXiv:cond-mat/0403409), while its gaps are usually too narrow, and its spin splittings have had only one test against measurement (Sakano et al., arXiv:1205.3005)."}, "notes": ["The bands, and so the gap, were made self-consistent with spin–orbit coupling, with no atom moved.", "The crystal has an inversion, which with time reversal keeps every level twofold, so no band's spins are split.", "Coordinates of k are in the reciprocal axes of the conventional cell.", "The remaining notes are on the crystal's structure and ground state.", "In a crystal of molecules, the gap in r²SCAN+rVV10 was typically 35 to 45% narrower than by G₀W₀ in our tests."], "values": {"r²SCAN_gap_without_the_coupling_eV": 2.67, "r²SCAN_gap_with_the_coupling_eV": 2.67, "valence_top_at": "near k = (0.25, −0.33, 0)", "conduction_bottom_at": "zone-boundary point k = (0.5, 0.5, 0.5)", "valence_spin_splitting_meV": 0, "valence_spin_splitting_coefficient_α_eV_Å": 0, "conduction_spin_splitting_meV": 0, "conduction_spin_splitting_coefficient_α_eV_Å": 0}, "structure": {"cell": {"a": 6.203, "b": 9.399, "c": 9.627, "alpha": 82.76, "beta": 87.32, "gamma": 71.97}, "sites": [["C", "2i", 0.0298, 0.2526, 0.485], ["C", "2i", 0.0483, 0.7359, 0.7994], ["C", "2i", 0.0749, 0.7322, 0.9538], ["C", "2i", 0.0821, 0.2457, 0.6318], ["C", "2i", 0.0972, 0.3358, 0.2419], ["C", "2i", 0.1233, 0.8149, 0.5579], ["C", "2i", 0.1373, 0.3297, 0.3843], ["C", "2i", 0.1634, 0.8089, 0.6993], ["C", "2i", 0.2925, 0.3996, 0.4316], ["C", "2i", 0.3296, 0.8755, 0.7501], ["H", "2i", 0.0474, 0.1607, 0.8907], ["H", "2i", 0.1819, 0.395, 0.1653], ["H", "2i", 0.2106, 0.872, 0.481], ["H", "2i", 0.2326, 0.8896, 0.2409], ["H", "2i", 0.2693, 0.3232, 0.7629], ["H", "2i", 0.3051, 0.9943, 0.1227], ["H", "2i", 0.3126, 0.4538, 0.9457], ["H", "2i", 0.4933, 0.5202, 0.3757], ["H", "2i", 0.4737, 0.2884, 0.956], ["H", "2i", 0.5278, 0.9907, 0.6986], ["O", "2i", 0.001, 0.1749, 0.7291], ["O", "2i", 0.06, 0.1476, 0.9964], ["O", "2i", 0.1972, 0.6228, 0.0247], ["O", "2i", 0.3336, 0.355, 0.9153], ["O", "2i", 0.3567, 0.9299, 0.2093], ["O", "2i", 0.3704, 0.865, 0.8746], ["O", "2i", 0.3914, 0.4708, 0.3347], ["O", "2i", 0.4289, 0.9429, 0.6504], ["N", "2i", 0.2269, 0.3191, 0.6595], ["N", "2i", 0.3346, 0.3938, 0.5639]], "relaxed_in": "r²SCAN+rVV10", "starting_structure": "a measured one from the Crystallography Open Database"}, "ground_state": {"method": "r²SCAN+rVV10", "program": "dft", "energy_above_hull_meV_per_atom": 169, "magnetic_order": "none"}, "notes_on_the_results": {"notes": ["Without the coupling, neither edge is a threefold level that lies clear of the other bands, so no split-off energy is given."]}, "run_times": {"this_property": ["r²SCAN single point, 2 runs (60 atoms): 16 s (24 k-points) and 27 s (84 k-points) on 16 vCPUs (Intel Xeon).", "r²SCAN single point with band energies, 3 runs (60 atoms, 24 k-points): from 6 s (bands at 15 k-points) to 48 s (bands at 86 k-points) on 16 vCPUs, summing to 67 s.", "r²SCAN+SOC single point with band energies (60 atoms, 24 k-points, with a search for the band edges over many further k-points): 44 s on 16 vCPUs (Intel Xeon).", "Together these used 41 vCPU-minutes."]}}